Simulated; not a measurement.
{"formula": "TiCoSn", "space_group": "F-43m", "property": "relaxed structure and ground state", "method": {"name": "BEEF-vdW", "program": "VASP 6.6.1", "in_general": "The crystal is relaxed with density functional theory in VASP, a plane-wave PAW code, using BEEF-vdW, a nonlocal van der Waals functional that was trained on molecules, solids and surfaces, with spin. DFT starts from a learned potential's guess (PET-MAD or PET-OMat) where that lies near the starting structure, and from the starting structure too where the guess goes far. A few collinear magnetic orders are tried wherever a moment survives, and the relaxation keeps the starting symmetry unless such an order lowers it. All this is at 0 K, for perfectly ordered crystals, without zero-point energy, spin–orbit coupling or a Hubbard U. VASP gives the energies, forces and stresses, and our own optimiser moves the atoms and the cell, with the stress corrected for the finite cutoff."}, "caution": "Some of these results are doubtful; see the notes after them.", "values": {"volume_Å3_per_atom": 17.78, "density_g_per_cm3": 7.02, "formation_energy_eV_per_atom": -0.249, "band_gap_eV": 0.0, "magnetic_order": "ferromagnetic", "net_spin_moment_μB_per_formula_unit": 0.91, "largest_atomic_spin_moment_μB": 0.36}, "structure": {"cell": {"a": 5.975}, "sites": [["Ti", "4a", 0, 0, 0], ["Co", "4c", 0.25, 0.25, 0.25], ["Sn", "4b", 0.5, 0.5, 0.5]], "relaxed_in": "BEEF-vdW", "starting_structure": "a calculated one from the Materials Project", "before_relaxation": {"space_group": "F-43m", "cell": {"a": 5.951}, "sites": [["Ti", "4a", 0, 0, 0], ["Co", "4c", 0.25, 0.25, 0.25], ["Sn", "4b", 0.5, 0.5, 0.5]]}}, "notes_on_the_results": {"notes": ["Relaxed TiCoSn: space group F-43m, 3 atoms in the primitive cell, 17.78 Å³ per atom, 7.02 g/cm³", "Neighbours: Ti has 4 Co at 2.59 Å and 6 Sn at 2.99 Å. Co has 4 Ti at 2.59 Å and 4 Sn at 2.59 Å. Sn has 4 Co at 2.59 Å and 6 Ti at 2.99 Å.", "Formation energy: −0.249 eV per atom, from hcp Ti (space group P6_3/mmc), ferromagnetic hcp Co (space group P6_3/mmc) and grey Sn (space group Fd-3m).", "Magnetism: ferromagnetic, with a net moment of 0.91 μB per formula unit (μ₀M = 0.198 T). The moments within atomic spheres, whose radii are about 0.4 of each atom's shortest bond and so grow with it, are Ti 0.31, Co 0.36 μB. DFT often gives a metal weak moments that the real one lacks, so these may not be real.", "This is the lowest state found from six collinear starts. On the structure relaxed from parallel spins, rougher runs with fewer k-points give the states these energies in meV per Ti or Co atom, by the share of Co–Co pairs that are opposed: parallel, −9.4; 2/3 at 4.25 Å (no moment on Ti and 0.5 μB on Co), −4.2; no moments, 0. With each relaxed and with the full k-points, the best other state lies 9.4 meV per Ti or Co atom higher.", "Band gap (BEEF-vdW): none, so it is a metal. The density of states at the Fermi level, averaged over about 0.1 eV, is 1.41 per eV per atom. Its spin polarisation is 62%, in favour of the minority spin. It isn't a half-metal: the majority spin has a gap of 0.80 eV, but the Fermi level lies 0.06 eV below it."]}, "run_times": {"this_calculation": ["The learned potential PET-OMat, first guess at the structure, which DFT may not use (3 atoms): 9 s on 4 vCPUs (AMD EPYC).", "VASP, BEEF-vdW single point, 18 runs: from 20 s (3 atoms, 432 k-points, light settings) to 6.1 min (12 atoms, 108 k-points, spin-polarised, light settings) on 16 vCPUs, summing to 37 min.", "The learned potential PET-OMat, finite-difference Hessian to precondition DFT's relaxation, 11 runs: from 7 s to 10 s (both of those: 3 atoms) on 4 vCPUs (AMD EPYC), summing to 95 s.", "VASP, BEEF-vdW relaxation, 14 runs: from 2.0 min (3 atoms, 2,000 k-points, 3 steps) to 41 min (6 atoms, 1,372 k-points, spin-polarised, 5 steps) on 16 vCPUs, summing to 3.3 h.", "VASP, BEEF-vdW single point with band energies (3 atoms, 2,000 k-points, bands at 99 k-points, spin-polarised): 89 s on 16 vCPUs (Intel Xeon).", "Together these used 63 vCPU-hours."]}}